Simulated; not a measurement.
{"formula": "C26H32N6NiO8", "space_group": "P-1", "property": "effective masses", "method": {"name": "r²SCAN+rVV10 without spin–orbit coupling or phonons, as the bare bands' conductivity masses, averaged over each edge's carriers at 300 K", "program": "The DFT code and BoltzTraP2 26.3.1", "known_error": "We have no test on magnets or on crystals of molecules or on bands as narrow as its electrons', whose masses depend strongly on the functional, and whose real carriers often hop as small polarons."}, "notes": ["A carrier's mass is the harmonic mean over directions.", "The distance to the next band is the least at one k-point, among the states within 0.1 eV of the edge.", "A density-of-states mass is that of one band with both spins which would hold as many carriers.", "The moments are held in their order, which a real crystal may have lost at 300 K. Another order, even of nearly the same energy, can halve or double a heavy mass.", "Values are capped at 50 mₑ. A heavier mass is only rough, and the interpolation's noise can make it far too light.", "Coordinates of k are in the reciprocal axes of the conventional cell.", "The remaining notes are on the crystal's structure and ground state.", "Without a U, the gap in r²SCAN+rVV10 of a compound with moments on an open d shell can be several times too narrow.", "r²SCAN+rVV10 can choose the wrong magnetic order, or give one to a crystal that really has none."], "caution": "Some of these results are doubtful; see the notes after them.", "structure": {"cell": {"a": 5.681, "b": 9.339, "c": 13.07, "alpha": 106.58, "beta": 97.36, "gamma": 105.66}, "sites": [["N", "2i", 0.1075, 0.8105, 0.0221], ["N", "2i", 0.133, 0.2914, 0.3225], ["N", "2i", 0.2701, 0.036, 0.8213], ["H", "2i", 0.0499, 0.7456, 0.6738], ["H", "2i", 0.0438, 0.8022, 0.0904], ["H", "2i", 0.0014, 0.1214, 0.45], ["H", "2i", 0.0423, 0.7971, 0.3624], ["H", "2i", 0.0859, 0.6107, 0.4756], ["H", "2i", 0.1796, 0.4032, 0.3201], ["H", "2i", 0.1977, 0.192, 0.2036], ["H", "2i", 0.2507, 0.452, 0.7364], ["H", "2i", 0.2982, 0.8564, 0.0422], ["H", "2i", 0.3054, 0.8743, 0.3136], ["H", "2i", 0.29, 0.0923, 0.5971], ["H", "2i", 0.3382, 0.4139, 0.0343], ["H", "2i", 0.3844, 0.7065, 0.8881], ["H", "2i", 0.3782, 0.0933, 0.1708], ["H", "2i", 0.3725, 0.578, 0.6202], ["H", "2i", 0.4738, 0.666, 0.1885], ["Ni", "1a", 0, 0, 0], ["C", "2i", 0.0309, 0.6628, 0.9362], ["C", "2i", 0.1195, 0.4821, 0.7855], ["C", "2i", 0.1218, 0.6245, 0.2384], ["C", "2i", 0.196, 0.625, 0.8713], ["C", "2i", 0.2072, 0.7741, 0.3362], ["C", "2i", 0.21, 0.4432, 0.0853], ["C", "2i", 0.2018, 0.1798, 0.4666], ["C", "2i", 0.2847, 0.5848, 0.1718], ["C", "2i", 0.2866, 0.6697, 0.4916], ["C", "2i", 0.2952, 0.2743, 0.4061], ["C", "2i", 0.3788, 0.7615, 0.4288], ["C", "2i", 0.3635, 0.1632, 0.5484], ["C", "2i", 0.4464, 0.6518, 0.5733], ["O", "2i", 0.1202, 0.0942, 0.7864], ["O", "2i", 0.2609, 0.1384, 0.1402], ["O", "2i", 0.298, 0.0341, 0.9197], ["O", "2i", 0.4018, 0.9783, 0.7625]], "relaxed_in": "r²SCAN+rVV10", "starting_structure": "a measured one from the Crystallography Open Database"}, "values": {"electron_mass_mₑ": 33, "electron_masses_by_direction_mₑ": {"at 2° from a": 14, "at 13° from the normal to the ab plane": "over 50", "at 21° from b": "over 50"}, "electron_density_of_states_mass_mₑ": 7.3, "effective_density_of_conduction_states_at_300_K_per_cm3": 4.9e+20, "conduction_bottom_at": "zone-boundary point k = (0.5, 0, 0)", "distance_to_the_next_conduction_band_of_its_spin_eV": 0.31, "distance_to_the_conduction_bottom_of_the_other_spin_eV": 0.32, "hole_mass_mₑ": 2.9, "hole_masses_by_direction_mₑ": {"along b": 1.1, "normal to the bc plane": 14, "at 12° from the normal to the ab plane": 36}, "hole_density_of_states_mass_mₑ": 2.7, "effective_density_of_valence_states_at_300_K_per_cm3": 1.1e+20, "valence_top_at": "zone-boundary point k = (0, 0.5, −0.5)", "distance_to_the_next_valence_band_of_its_spin_eV": 0.32, "distance_to_the_valence_top_of_the_other_spin_eV": 0.31}, "ground_state": {"method": "r²SCAN+rVV10", "program": "dft", "energy_above_hull_meV_per_atom": 246, "magnetic_order": "ferromagnetic", "kind_of_order_is_decided_in_this_method": false}, "notes_on_the_results": {"notes": ["Electrons, whose edge lies at the zone-boundary point k = (0.5, 0, 0): 13.9 mₑ at 2° from a, 86 at 13° from the normal to the ab plane and 130 at 21° from b, with a harmonic mean of 32.8. Their density-of-states mass, that of one band with both spins which would hold as many carriers as all their valleys do, is 7.28 mₑ. At the edge's own wavevector, the next band of its spin lies 0.37 eV higher. Among the states within 0.1 eV of the edge, that vertical distance falls to about 0.31 eV. The other spin's edge lies about 0.32 eV higher.", "HSE06 puts the conduction bottom at zone-boundary point k = (−0.5, 0.5, 0.5), so the electrons' masses may differ from these.", "The remaining notes are on the crystal's structure and ground state.", "Its volume ends 6% smaller than in the measured structure from which it began. The calculation leaves out thermal and zero-point expansion.", "The magnetic order is undecided, since the lowest states are too close to rank with confidence.", "The gap depends on the order: in r²SCAN+rVV10 and on the same k-points, another state, with opposed spins and no net moment, has a gap that is 0.11 eV wider."]}, "run_times": {"this_property": ["r²SCAN+rVV10 single point with band energies, 6 runs (73 atoms, 80 k-points, spin-polarised): from 79 s (bands at 1 k-point) to 6.0 min (bands at 320 k-points) on 16 vCPUs (Intel Xeon), summing to 21 min.", "BoltzTraP2, band interpolation and Boltzmann transport (73 atoms, 9 bands, 527 irreducible k-points): 6 s on 4 vCPUs (Intel Xeon).", "Together these used 5.6 vCPU-hours."]}}